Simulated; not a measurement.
{"material": "amorphous SiO₂/largely crystalline HfO₂ with an oxide layer of 75% Tc and 25% Ge", "family": "dipole layers between amorphous silica and largely crystalline hafnia", "design": {"dopant": "Ge", "codopant": "Tc", "share": 75}, "added_cations_1e14_per_cm2": {"Ge": 1.81, "Tc": 5.44}, "method": "Learned potentials made this structure. NEP89 quenched the two films, and PET-MAD relaxed them, and then, with every mass set to 25 u, melted the middle of the stack at 5000 K, held it at 3200 K for 4.5 ps, cooled it to 1400 K in 9 ps and then to 100 K, and relaxed it. r²SCAN at 500 eV (PAW, Γ point, dipole correction) then relaxed it for up to 12 steps, towards 0.12 eV/Å. Atoms tagged 0 stayed where the potentials put them, and those tagged 2 moved as one body. The undoped stacks' and crystalline oxides' values were calculated beforehand in the DFT code, with the same PAW files. A threshold shift is the vacuum step of a blank, which is the same stack with a layer of HfO₂, less this stack's. In trials with Tc alone, no chain of bonds joined the silica to the hafnia in 8 of 11 cells. The shift of such a cell is that of two separate faces with the oxide between them, and not of a bonded gate stack.", "check_against_measurements": "This method missed its check: for six elements, differences between mean shifts were 0.32 V off, where 0.25 was allowed and predicting no change gives 0.44. That supports a large change's direction, and not its size. The other quantities are unchecked. No measured shift was compared for Ge. No measured shift was compared for Tc.", "limits": "There is no silicon channel, gate metal or fixed charge, and the layer was put at the interface by hand. The potentials have no explicit long-range electrostatics. PET-MAD's energies favour large dipoles more than r²SCAN's do, so it probably exaggerates differences between layers. The slab's free faces can set its gap. The melt's height is fixed by an assumed volume for each oxide, which the added thickness mostly repeats.", "note": "This is one small glass. Its step scatters from glass to glass by 0.6 to 1.2 V, depending on the layer, so only the mean of many is a prediction. A state's shares are as the DFT code divides it among the atoms, and another division would give other shares.", "zero_of_the_shifts": "The blank only adds HfO₂ to HfO₂, which should shift nothing, yet its vacuum step lies 0.26 ± 0.05 V from that of the stack with no layer, for an unknown cause. So the zero of these shifts is unsure by about that much, and those from the blank were mostly more negative than the measured ones.", "left_out_of_the_mean_because": "the gap was under 0.2 eV", "r2SCAN": {"vacuum_step_hafnia_less_silica_eV": -1.464, "slab_gap_eV": 0.032, "highest_filled_state_shares": {"O": 0.32, "Si": 0.0, "Hf": 0.04, "Tc": 0.65, "Ge": 0.0}, "lowest_empty_state_shares": {"O": 0.68, "Si": 0.02, "Hf": 0.0, "Tc": 0.3, "Ge": 0.0}, "threshold_shift_V": 0.125, "largest_force_left_eV_per_angstrom": 0.113, "dopants": {"Ge": {"effective_coordination_number": 4.21, "oxygen_bond_angstrom": 1.789, "share_of_its_oxygens_on_Si": 0.11, "share_of_its_oxygens_on_Hf": 0.44}, "Tc": {"effective_coordination_number": 3.92, "oxygen_bond_angstrom": 1.746, "share_of_its_oxygens_on_Si": 0.12, "share_of_its_oxygens_on_Hf": 0.38}}, "Si_O_Si_bridges": 45, "oxygens_on_one_Si": 6, "O_O_bonds": 1}, "structure_from_the_learned_potentials": {"cell_angstrom": [10.5, 10.5, 32.0], "elements": "O Si O O O O Si O O O Si O O O Si O O Si O Si O Si O O O Si O Si Si O Si Si O O O O Si O O O O O Si O O O O O Si Si Si Si O O O O O O O O Si O O Si Si Si O O Si O Si O Hf O O O Hf Hf Hf O O O Hf Hf O O O Hf Hf O O Hf O O O O Hf O O Hf Hf Hf O O O O O O Hf O Hf O O O O O Hf O Hf Hf O Hf O Hf O O O O O O Hf O Hf O O O O O Hf Hf O O O O O Tc Ge O O O Ge O O O O Tc O O O O Tc O O O O O O O O Tc O O O O O Tc Tc", "tags": "101011110110010110111010100010111101110000100001001010100100000101101100222222211122122112121111122112221122211121212121212121212211221212111211111111111111111111111111111111111", "positions_angstrom": [[9.227, 3.822, 12.985], [9.276, 6.598, 8.996], [1.198, 10.454, 10.539], [2.996, 5.014, 5.279], [7.717, 2.851, 11.133], [8.251, 7.592, 12.711], [0.193, 4.142, 12.421], [9.949, 8.532, 10.958], [1.563, 6.036, 7.01], [8.482, 6.242, 10.371], [10.243, 10.145, 11.177], [9.256, 2.443, 7.564], [2.486, 1.594, 9.003], [6.281, 0.736, 11.193], [8.118, 1.306, 7.452], [9.043, 0.607, 10.67], [3.966, 5.255, 12.484], [5.619, 5.34, 8.55], [3.588, 0.647, 11.314], [2.703, 0.324, 10.01], [0.192, 7.399, 13.433], [3.418, 9.474, 7.533], [4.819, 2.963, 11.424], [8.483, 7.932, 8.478], [4.971, 1.287, 13.447], [4.455, 5.193, 5.982], [5.246, 6.572, 5.62], [1.819, 4.564, 6.346], [5.457, 2.491, 14.423], [4.248, 5.209, 7.64], [4.92, 1.38, 11.822], [1.242, 3.919, 10.308], [1.491, 0.714, 21.009], [0.345, 5.098, 11.076], [0.328, 7.123, 8.942], [5.999, 8.73, 15.896], [9.702, 8.314, 12.57], [2.811, 4.283, 10.26], [0.644, 3.569, 8.851], [4.739, 2.2, 7.696], [10.146, 8.079, 6.568], [4.772, 8.794, 6.957], [7.542, 6.61, 11.623], [6.522, 4.073, 8.031], [7.016, 1.912, 6.419], [3.622, 9.763, 9.136], [6.17, 6.789, 8.078], [5.556, 2.024, 15.965], [5.922, 2.996, 6.94], [5.887, 7.631, 6.704], [7.604, 1.356, 10.466], [8.675, 8.676, 7.052], [9.515, 9.268, 19.431], [8.685, 10.321, 7.101], [0.952, 2.899, 11.62], [0.257, 4.085, 6.243], [2.465, 3.141, 6.868], [7.103, 5.21, 12.305], [2.119, 8.528, 7.386], [7.323, 1.287, 8.867], [10.026, 3.853, 7.697], [3.101, 0.407, 6.8], [5.366, 3.873, 5.68], [7.678, 3.701, 12.522], [0.922, 7.451, 7.449], [1.049, 6.35, 14.257], [7.424, 5.434, 16.585], [9.201, 5.213, 8.097], [4.197, 4.424, 11.102], [5.233, 5.193, 10.106], [3.167, 1.871, 7.548], [7.318, 8.254, 6.214], [9.788, 2.41, 25.191], [8.433, 9.414, 26.652], [3.183, 5.91, 26.662], [8.433, 5.91, 26.653], [9.801, 5.909, 25.185], [7.132, 4.158, 26.291], [9.801, 9.411, 25.183], [1.891, 6.156, 21.963], [9.096, 6.043, 18.932], [5.401, 2.401, 19.241], [1.886, 7.66, 26.292], [7.138, 7.661, 26.283], [1.784, 9.24, 22.54], [8.375, 0.674, 24.701], [5.983, 2.412, 26.72], [0.353, 2.407, 21.42], [8.427, 7.5, 22.596], [3.125, 4.152, 24.711], [4.395, 4.316, 21.102], [1.878, 0.662, 26.299], [7.065, 2.461, 22.816], [3.835, 7.431, 18.293], [6.142, 5.644, 19.026], [2.932, 2.23, 17.641], [4.932, 1.394, 17.74], [0.731, 2.41, 26.721], [5.654, 4.158, 24.907], [5.62, 2.58, 21.278], [2.967, 4.165, 22.51], [4.549, 5.91, 25.189], [0.405, 4.158, 24.908], [5.993, 5.915, 26.711], [1.704, 3.904, 20.871], [7.912, 3.532, 18.403], [3.137, 7.662, 24.707], [5.653, 0.664, 24.907], [4.536, 2.412, 25.198], [4.277, 2.454, 22.93], [2.842, 0.625, 22.576], [4.243, 5.868, 23.083], [5.994, 9.409, 26.713], [3.143, 5.178, 16.178], [5.664, 7.662, 24.895], [1.763, 2.41, 22.886], [7.132, 0.663, 26.29], [9.559, 2.465, 23.057], [4.548, 9.412, 25.191], [0.208, 9.602, 21.123], [3.174, 2.413, 26.68], [3.095, 7.668, 22.612], [8.376, 4.151, 24.703], [8.257, 4.192, 22.583], [0.742, 5.914, 26.716], [5.334, 6.277, 14.719], [3.182, 9.413, 26.663], [1.901, 8.727, 19.868], [0.405, 0.665, 24.908], [3.124, 0.674, 24.712], [5.699, 5.909, 21.328], [6.965, 9.28, 22.539], [1.88, 4.157, 26.298], [8.425, 2.412, 26.671], [4.313, 9.497, 23.034], [0.415, 7.661, 24.898], [9.532, 5.87, 23.106], [8.388, 7.662, 24.698], [8.119, 0.703, 22.597], [0.579, 5.568, 20.506], [9.517, 9.361, 22.909], [0.741, 9.408, 26.714], [4.612, 7.685, 21.303], [0.405, 2.267, 19.085], [6.995, 5.977, 22.852], [3.956, 5.465, 14.394], [1.588, 5.447, 16.948], [5.743, 9.188, 19.772], [6.635, 0.184, 17.749], [0.771, 3.799, 16.737], [8.726, 7.743, 19.566], [8.553, 9.669, 15.966], [6.843, 3.054, 13.756], [4.292, 3.63, 14.437], [0.588, 6.34, 15.822], [7.6, 5.164, 18.227], [4.251, 0.577, 21.103], [7.629, 7.934, 18.029], [7.462, 7.305, 20.741], [10.026, 9.923, 12.834], [2.791, 8.743, 18.358], [6.91, 4.19, 21.047], [0.628, 0.97, 16.668], [9.689, 4.174, 21.041], [0.972, 4.828, 13.666], [1.365, 5.781, 18.63], [2.613, 6.763, 14.15], [6.66, 0.735, 21.149], [5.397, 7.623, 12.082], [5.541, 9.684, 21.334], [3.735, 10.233, 18.1], [1.699, 8.598, 17.095], [10.014, 7.402, 21.018], [9.498, 0.792, 21.156], [6.236, 7.494, 11.028], [7.227, 9.26, 16.899], [1.185, 2.262, 17.561]]}, "structure_after_r2SCAN": {"cell_angstrom": [10.5, 10.5, 32.0], "elements": "O Si O O O O Si O O O Si O O O Si O O Si O Si O Si O O O Si O Si Si O Si Si O O O O Si O O O O O Si O O O O O Si Si Si Si O O O O O O O O Si O O Si Si Si O O Si O Si O Hf O O O Hf Hf Hf O O O Hf Hf O O O Hf Hf O O Hf O O O O Hf O O Hf Hf Hf O O O O O O Hf O Hf O O O O O Hf O Hf Hf O Hf O Hf O O O O O O Hf O Hf O O O O O Hf Hf O O O O O Tc Ge O O O Ge O O O O Tc O O O O Tc O O O O O O O O Tc O O O O O Tc Tc", "tags": "101011110110010110111010100010111101110000100001001010100100000101101100222222211122122112121111122112221122211121212121212121212211221212111211111111111111111111111111111111111", "positions_angstrom": [[9.396, 3.878, 12.908], [9.276, 6.598, 8.996], [1.247, 10.438, 10.563], [2.996, 5.014, 5.279], [7.934, 2.806, 11.028], [8.49, 7.446, 12.787], [0.377, 4.154, 12.385], [10.142, 8.421, 11.018], [1.563, 6.036, 7.01], [8.568, 6.227, 10.387], [10.313, 10.054, 11.198], [9.256, 2.443, 7.564], [2.486, 1.594, 9.003], [6.392, 0.699, 11.191], [8.118, 1.306, 7.452], [9.09, 0.456, 10.633], [4.11, 5.155, 12.444], [5.619, 5.34, 8.55], [3.656, 0.644, 11.286], [2.729, 0.327, 10.014], [0.438, 7.362, 13.542], [3.418, 9.474, 7.533], [4.95, 2.907, 11.326], [8.483, 7.932, 8.478], [5.08, 1.232, 13.386], [4.455, 5.193, 5.982], [5.246, 6.572, 5.62], [1.819, 4.564, 6.346], [5.743, 2.391, 14.306], [4.248, 5.209, 7.64], [5.015, 1.34, 11.771], [1.347, 3.91, 10.262], [2.71, 0.247, 20.577], [0.542, 5.129, 11.062], [0.328, 7.123, 8.942], [7.177, 8.329, 15.373], [9.917, 8.215, 12.639], [2.926, 4.217, 10.184], [0.644, 3.569, 8.851], [4.739, 2.2, 7.696], [10.146, 8.079, 6.568], [4.772, 8.794, 6.957], [7.674, 6.58, 11.673], [6.522, 4.073, 8.031], [7.016, 1.912, 6.419], [3.622, 9.763, 9.136], [6.17, 6.789, 8.078], [6.132, 1.824, 15.752], [5.922, 2.996, 6.94], [5.887, 7.631, 6.704], [7.701, 1.298, 10.443], [8.675, 8.676, 7.052], [10.762, 8.798, 18.942], [8.685, 10.321, 7.101], [1.066, 2.888, 11.564], [0.257, 4.085, 6.243], [2.465, 3.141, 6.868], [7.208, 5.146, 12.248], [2.119, 8.528, 7.386], [7.323, 1.287, 8.867], [10.026, 3.853, 7.697], [3.101, 0.407, 6.8], [5.366, 3.873, 5.68], [7.875, 3.674, 12.402], [0.922, 7.451, 7.449], [1.336, 6.263, 14.28], [8.3, 5.164, 16.088], [9.201, 5.213, 8.097], [4.3, 4.363, 11.05], [5.31, 5.215, 10.108], [3.167, 1.871, 7.548], [7.318, 8.254, 6.214], [11.092, 1.946, 24.756], [9.737, 8.949, 26.217], [4.486, 5.445, 26.227], [9.736, 5.445, 26.218], [11.104, 5.444, 24.75], [8.435, 3.693, 25.856], [11.104, 8.947, 24.748], [3.116, 5.668, 21.824], [10.024, 5.646, 18.388], [6.514, 2.012, 18.869], [3.19, 7.195, 25.857], [8.441, 7.196, 25.848], [3.039, 8.777, 22.1], [9.678, 0.209, 24.267], [7.287, 1.948, 26.285], [1.577, 1.924, 21.033], [9.587, 7.104, 22.162], [4.428, 3.688, 24.276], [5.57, 3.841, 20.693], [3.182, 0.197, 25.864], [8.308, 1.972, 22.403], [5.038, 6.986, 17.881], [7.171, 5.212, 18.621], [3.838, 1.911, 17.449], [5.854, 0.997, 17.474], [2.034, 1.946, 26.286], [6.957, 3.693, 24.472], [6.823, 2.101, 20.89], [4.196, 3.701, 22.118], [5.852, 5.446, 24.754], [1.708, 3.693, 24.474], [7.296, 5.451, 26.276], [2.831, 3.505, 20.56], [8.903, 3.142, 17.767], [4.44, 7.198, 24.272], [6.956, 0.2, 24.472], [5.84, 1.947, 24.763], [5.546, 1.995, 22.548], [4.096, 0.14, 22.144], [5.562, 5.419, 22.655], [7.297, 8.944, 26.278], [3.662, 5.187, 16.143], [6.967, 7.197, 24.46], [3.036, 1.912, 22.469], [8.435, 0.198, 25.855], [10.82, 1.991, 22.651], [5.851, 8.947, 24.756], [1.417, 9.15, 20.705], [4.478, 1.948, 26.245], [4.374, 7.231, 22.193], [9.679, 3.687, 24.268], [9.444, 3.702, 22.158], [2.045, 5.449, 26.281], [5.712, 6.186, 14.532], [4.486, 8.949, 26.228], [3.125, 8.208, 19.54], [1.708, 0.2, 24.473], [4.427, 0.209, 24.277], [6.882, 5.44, 20.917], [8.264, 8.821, 22.12], [3.183, 3.693, 25.863], [9.728, 1.948, 26.236], [5.599, 9.02, 22.607], [1.719, 7.196, 24.464], [10.864, 5.393, 22.558], [9.692, 7.198, 24.263], [9.337, 0.192, 22.179], [1.614, 5.162, 20.566], [10.807, 8.911, 22.518], [2.044, 8.943, 26.279], [5.757, 7.17, 20.778], [1.364, 1.689, 18.737], [8.274, 5.526, 22.415], [4.303, 5.398, 14.324], [2.13, 5.36, 16.93], [6.876, 8.743, 19.246], [7.61, -0.131, 17.2], [1.568, 3.585, 16.708], [9.847, 7.343, 19.102], [9.676, 9.359, 15.594], [7.084, 2.912, 13.568], [4.631, 3.549, 14.478], [0.949, 6.116, 15.87], [8.563, 4.777, 17.695], [5.466, 0.175, 20.67], [8.68, 7.671, 17.615], [8.596, 6.913, 20.294], [10.119, 9.854, 12.851], [3.92, 8.218, 17.991], [8.085, 3.73, 20.639], [1.631, 0.838, 16.14], [10.805, 3.629, 20.616], [1.187, 4.767, 13.64], [2.174, 5.596, 18.624], [2.895, 6.659, 14.131], [7.903, 0.28, 20.685], [5.443, 7.539, 12.052], [6.784, 9.241, 20.813], [4.698, 9.778, 17.672], [2.753, 7.966, 16.807], [11.099, 7.031, 20.614], [10.702, 0.299, 20.743], [6.432, 7.567, 11.122], [8.3, 8.943, 16.442], [2.119, 1.986, 17.244]]}, "run_times": ["melt and quench of 2 cells with the learned potential PET-MAD, 64 runs (177 atoms): 2,318 to 9,558 s each on 4 vCPUs (AMD EPYC, Intel Xeon).", "r²SCAN relaxation, 124 runs (177 atoms): 171 to 2,116 s each on 16 vCPUs (AMD EPYC, Intel Xeon).", "HSE06 single point, 3 runs (177 atoms): 938 to 993 s each on 16 vCPUs (AMD EPYC)."]}